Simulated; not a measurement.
{"formula": "ZrO2", "space_group": "P4_2/nmc", "property": "a dopant's or impurity's charge states, levels and formation energy", "of": {"defect": "Zn on Zr's site"}, "series": ["Guests on Zr's site in ZrO2 (P4_2/nmc)", "Zn on Zr's site in different crystals"], "results": {"r²SCAN": {"method": {"name": "r²SCAN supercell at one k-point, searched from several starting structures in PBEsol, corrected for its size, and set against HSE06's band edges, with the energies of the states that are stable or nearly so from a larger supercell of 144 atoms", "program": "VASP 6.6.1 for the supercells and the alignment of the band edges, and our DFT code for the host's permittivities, gap in HSE06 and competing phases, with our own scripts for the search, the relaxations and the size correction", "known_error": "As it's run here, against 16 measured levels of s and p elements on a site (12 in Si or Ge), this method was 0.09 eV off on average, or 7% of the gap (34% at worst), where guessing mid-gap is 31% off. That passed our mark. It gave no value for 2 more. The tests of the method as it's run here weren't blind: the calculation, and our rules for which values count, were refined after results on those cases had been seen, though nothing was fitted to them. Formation energies were checked only for 8 interstitial 3d metals in Si, and were 0.43 eV (16%) from measured ones on average, and mostly too low.", "formation_energies": "They are VASP's, all lowered by 0.08 eV, which is our DFT code's difference from it on single points at a charge of −2, each with its own elements. That is because VASP's PAW files here are lighter. At a charge of +3 the shifted energy still lies about 0.11 eV above our DFT code's."}, "values": {"host_band_gap_in_HSE06_eV": 5.71, "stable_charges": [0, -2], "further_charges_may_be_stable": true, "transition_levels": [{"charges": "0/-2", "above_valence_band_eV": 1.56, "below_conduction_band_eV": 4.15}], "formation_energy_with_fermi_level_at_valence_band_top_eV": {"0": 3.02, "-1": 5.08, "-2": 6.15}, "formation_energy_with_fermi_level_in_mid_gap_eV": 0.44, "growth_for_these_energies": {"favours_the_defect": "most", "chemical_potentials_from_elements_at_0_K_eV": {"Zn": -2.18, "Zr": -8.96}, "in_equilibrium_with": ["O₂ gas at 1000 K and 1 bar", "solid ZnO from the Materials Project"]}, "capture_of_a_carrier": {"charge_before": 0, "captures": "electron", "zero_phonon_line_eV": 3.65, "relaxation_energy_eV": null, "mean_phonon_energy_meV": null, "huang_rhys_factor": null, "classical_barrier_to_nonradiative_capture_eV": null, "emission_peak_if_radiative_eV": null, "emission_width_at_300_K_eV": null}}, "bader_charges": {"method": "Bader's partition of r²SCAN's density in our DFT code, on VASP's structures and spins, in units of e. They are usually much smaller than formal charges.", "by_the_cell's_charge": {"+3": {"guest": 1.5, "atom_that_it_replaces": 2.7, "nearest_neighbours": [{"element": "O", "count": 5, "mean_charge": -1.03, "in_the_perfect_crystal": -1.35}]}, "+1": {"guest": 1.44, "atom_that_it_replaces": 2.7, "nearest_neighbours": [{"element": "O", "count": 5, "mean_charge": -1.14, "in_the_perfect_crystal": -1.35}]}, "0": {"guest": 1.4, "atom_that_it_replaces": 2.7, "nearest_neighbours": [{"element": "O", "count": 4, "mean_charge": -1.18, "in_the_perfect_crystal": -1.35}]}, "−2": {"guest": 1.38, "atom_that_it_replaces": 2.7, "nearest_neighbours": [{"element": "O", "count": 4, "mean_charge": -1.35, "in_the_perfect_crystal": -1.35}]}}}, "second_code": {"method": "Our DFT code repeated the stable states in r²SCAN as single points on VASP's structures and spins, with its own PAW files and its own energies of the elements. It then searched each for a lower electronic state, with the spin free and the atoms held. The structures, the band edges, any change in a larger supercell and any hydrogen-like estimate are taken from the first calculation, so those aren't checked.", "levels_above_valence_band": {"(0/−2)": {"VASP_eV": 1.56, "dft_eV": 1.58, "difference_as_percent_of_the_gap": 0.3}}, "formation_energy_from_the_elements_in_mid_gap": {"VASP_eV": 7.3, "dft_eV": 7.22, "difference_as_percent": -1.1}, "search_by_charge": {"+3": "It found no state more than 0.05 eV lower.", "+1": "It found no state more than 0.05 eV lower.", "0": "It found no state more than 0.05 eV lower.", "−2": "It found no state more than 0.05 eV lower."}}, "g0w0": {"method": "Our DFT code ran G₀W₀ from r²SCAN, without spin–orbit coupling, on the host's own cell, with a k-mesh of 4×4×3, and on the defect's closed shells, with the supercell's 60 sites and one k-point. A closed shell's quasiparticle gives the level with the atoms held, and our own code corrects that for the cell's size, taking its charge as a point. VASP's energy of the relaxation that follows is added where an electron leaves, and subtracted where one arrives. A level that takes several electrons at once is the mean of its steps. These levels weren't converged in the cell's size or checked against measurements, and a d or f level can depend strongly on the functional from which G₀W₀ starts.", "host's_gap_eV": 6.01, "levels": {"(0/−2)": {"r²SCAN's_level_as_percent_of_HSE06's_gap": 27, "G₀W₀'s_level_above_its_valence_band_eV": 1.5, "as_percent_of_its_gap": 25, "steps": [{"from_charge": 0, "to_charge": -1, "G₀W₀'s_level_with_the_atoms_held_eV": 5.78, "r²SCAN's_relaxation_energy_eV": 3.41, "change_in_a_larger_supercell_eV": 0.05, "doubt": "With the atoms held in the first supercell, the carrier may be mixed with its band, so this relaxation energy isn't settled, and the level is less sure."}, {"from_charge": -2, "to_charge": -1, "G₀W₀'s_level_with_the_atoms_held_eV": 0.01, "r²SCAN's_relaxation_energy_eV": 0.43, "change_in_a_larger_supercell_eV": 0.14}]}}}}, "HSE06": {"method": {"name": "HSE06 supercell at one k-point, with the atoms relaxed from where r²SCAN left them after a search in PBEsol, and also from where the other hybrid did, and corrected for its size, with r²SCAN's changes of energy in a larger supercell of 144 atoms", "program": "Our DFT code, after the semilocal runs in VASP 6.6.1, with our own scripts for the search, the relaxations and the size correction", "known_error": "As it's run here, against 18 measured levels of s and p elements on a site (13 in Si or Ge), this method was 0.08 eV off on average, or 9% of the gap (36% at worst), and mostly too high, where guessing mid-gap is 32% off. That passed our mark. The tests of the method as it's run here weren't blind: the calculation, and our rules for which values count, were refined after results on those cases had been seen, though nothing was fitted to them."}, "values": {"host_band_gap_eV": 5.71, "stable_charges": null, "transition_levels": [{"charges": "+1/0", "above_valence_band_eV": null, "below_conduction_band_eV": null}, {"charges": "0/-2", "above_valence_band_eV": 1.68, "below_conduction_band_eV": 4.03}]}}, "DD-RSH-CAM": {"method": {"name": "DD-RSH-CAM supercell at one k-point, with the atoms relaxed from where r²SCAN left them after a search in PBEsol, and also from where the other hybrid did, and corrected for its size, with r²SCAN's changes of energy in a larger supercell of 144 atoms", "program": "Our DFT code, after the semilocal runs in VASP 6.6.1, with our own scripts for the search, the relaxations and the size correction", "known_error": "As it's run here, against 16 measured levels of s and p elements on a site (13 in Si or Ge), this method was 0.10 eV off on average, or 10% of the gap (42% at worst), and mostly too high, where guessing mid-gap is 31% off. That passed our mark. It gave no value for 2 more. The tests of the method as it's run here weren't blind: the calculation, and our rules for which values count, were refined after results on those cases had been seen, though nothing was fitted to them."}, "values": {"host_band_gap_eV": 6.64, "stable_charges": null, "transition_levels": [{"charges": "+1/0", "above_valence_band_eV": null, "below_conduction_band_eV": null}, {"charges": "0/-2", "above_valence_band_eV": 2.34, "below_conduction_band_eV": 4.3}]}}}, "agreement": "This defect has no settled list of stable charges in HSE06 or DD-RSH-CAM, so the functionals aren't compared on those, or on whether it has donor or acceptor levels. The one level that can be compared is (0/−2): r²SCAN, HSE06 and DD-RSH-CAM put it 27%, 29% and 35% of the way up their gaps, and differ by 8% of the gap. Levels that aren't settled in HSE06 and DD-RSH-CAM are left out of this comparison, and may differ more. These results aren't independent: the hybrids start from r²SCAN's structures and spins, or from each other's, and try no other charge, and r²SCAN takes HSE06's band edges.", "formation_energy_from_the_elements_in_mid_gap": {"about": "The guest comes from its element at 0 K, and any atom that it replaces returns to its own, so no compound limits their chemical potentials. The Fermi level is in the middle of HSE06's gap, and each method has its own lowest charge there. The elements have r²SCAN's structures and magnetic orders in each method, but for weak moments and moves worth under 0.05 eV, and any change that r²SCAN found in a larger supercell is added in each. Unless it's noted otherwise, the r²SCAN and rev-vdW-DF2 values are VASP's, shifted by our DFT code's difference from it on single points in r²SCAN. The HSE06 value comes from the same code and supercells as its levels, with no dispersion forces. The rev-vdW-DF2 value comes from single points in VASP on r²SCAN's structures and spins, at each charge within 0.5 eV of the lowest in r²SCAN. HSE06's and rev-vdW-DF2's formation energies haven't been checked against measurements. HSE06's value rests on elemental Zr, and a hybrid is poorly suited to a metal with partly filled d bands.", "r²SCAN": {"program": "VASP, shifted towards our DFT code", "charge": -2, "energy_eV": 7.22}, "HSE06": {"program": "our DFT code", "charge": -2, "energy_eV": 7.2, "by_charge_with_fermi_level_at_valence_band_top_eV": {"0": 9.54, "−2": 12.91}}, "rev-vdW-DF2": {"program": "VASP, shifted towards our DFT code", "charge": -2, "energy_eV": 6.83}, "agreement": {"on_the_sign": "they agree", "spread_eV": 0.39, "spread_as_percent_of_the_mean_size": 6}}, "explaining_quantities": {"about": "These are for the first supercell, and the charges that came out stable, except those whose energy is only an estimate. Each functional relaxes from the last one's structure, and stops once it's predicted to gain under 8 meV more (16 in r²SCAN, after its first step), so distances may be a few hundredths of an Å off its own minimum, or still the last one's. One k-point can split bonds that should be equal, by as much as 6% for a soft centre in a narrow gap, and so a splitting of that size doesn't show a real distortion. A guest's move off its site may be false too. Orbitals are Kohn–Sham ones at the supercell's one k-point, which misses the band edges, and count from that functional's own valence-band top with no correction for the cell's charge, so they aren't transition levels. The nearest atoms needn't all be bonded.", "host_band_edges_on_r²SCAN's_structure_with_the_mean_potentials_aligned": {"r²SCAN": {"valence_band_top_eV": 0.0, "conduction_band_bottom_eV": 4.59}, "HSE06": {"valence_band_top_eV": -0.72, "conduction_band_bottom_eV": 4.99}}, "host_static_permittivity_in_r²SCAN_principal_values": [18.0, 76.2, 76.2], "r²SCAN": {"moments_and_shares": "within VASP's atomic spheres", "nearest_atoms_of_the_replaced_atom_Å": {"O": [2.08, 2.08, 2.08, 2.08, 2.39, 2.39, 2.39, 2.39]}, "by_charge": {"+3": {"is_settled": false, "nearest_atoms_Å": {"O": [1.91, 1.92, 1.93, 1.97, 2.09, 2.63, 2.65, 2.67]}, "guest_off_its_site_Å": 0.69, "largest_move_of_a_host_atom_Å": 1.1, "the_cell's_moment_μB": 1, "moment_on_the_guest_μB": 0.14, "highest_filled_orbital": {"eV": 0.14, "percent_on_the_guest": 11}, "lowest_empty_orbital": {"eV": 0.67, "percent_on_the_guest": 20}}, "+1": {"is_settled": false, "nearest_atoms_Å": {"O": [1.95, 1.97, 2.0, 2.05, 2.27, 2.7, 2.75, 2.88]}, "guest_off_its_site_Å": 0.28, "largest_move_of_a_host_atom_Å": 1.41, "the_cell's_moment_μB": 1, "moment_on_the_guest_μB": 0.07, "highest_filled_orbital": {"eV": 0.04, "percent_on_the_guest": 7}, "lowest_empty_orbital": {"eV": 0.41, "percent_on_the_guest": 11}}, "0": {"nearest_atoms_Å": {"O": [1.99, 2.0, 2.01, 2.06, 2.45, 2.64, 2.71, 2.74]}, "guest_off_its_site_Å": 0.17, "largest_move_of_a_host_atom_Å": 1.27, "the_cell's_moment_μB": 0, "highest_filled_orbital": {"eV": 0.05, "percent_on_the_guest": 12}, "lowest_empty_orbital": {"eV": 4.16, "percent_on_the_guest": 2}}, "-2": {"no_atom_moved_in_this_functional": true, "nearest_atoms_Å": {"O": [2.02, 2.02, 2.03, 2.03, 2.62, 2.63, 2.63, 2.64]}, "guest_off_its_site_Å": 0.0, "largest_move_of_a_host_atom_Å": 0.26, "the_cell's_moment_μB": 0, "highest_filled_orbital": {"eV": 0.03, "percent_on_the_guest": 18}, "lowest_empty_orbital": {"eV": 4.74, "percent_on_the_guest": 0}}}}, "HSE06": {"moments_and_shares": "Hirshfeld's and Voronoi's, in our DFT code", "nearest_atoms_of_the_replaced_atom_Å": {"O": [2.07, 2.07, 2.07, 2.07, 2.4, 2.4, 2.4, 2.4]}, "by_charge": {"+4": {"is_settled": false, "nearest_atoms_Å": {"O": [1.92, 1.94, 2.0, 2.06, 2.15, 2.63, 2.71, 2.77]}, "guest_off_its_site_Å": 0.75, "largest_move_of_a_host_atom_Å": 1.16, "the_cell's_moment_μB": 0, "highest_filled_orbital": {"eV": 0.36, "percent_on_the_guest": 5}, "lowest_empty_orbital": {"eV": 2.6, "percent_on_the_guest": 3}}, "+1": {"is_settled": false, "nearest_atoms_Å": {"O": [1.97, 1.97, 2.04, 2.07, 2.4, 2.57, 2.8, 2.9]}, "guest_off_its_site_Å": 0.24, "largest_move_of_a_host_atom_Å": 1.29, "the_cell's_moment_μB": 1, "moment_on_the_guest_μB": 0.01, "highest_filled_orbital": {"eV": 0.05, "percent_on_the_guest": 4}, "lowest_empty_orbital": {"eV": 2.46, "percent_on_the_guest": 2}}, "0": {"is_settled": false, "nearest_atoms_Å": {"O": [2.0, 2.01, 2.02, 2.09, 2.46, 2.67, 2.73, 2.76]}, "guest_off_its_site_Å": 0.17, "largest_move_of_a_host_atom_Å": 1.27, "the_cell's_moment_μB": 0, "highest_filled_orbital": {"eV": -0.03, "percent_on_the_guest": 3}, "lowest_empty_orbital": {"eV": 5.77, "percent_on_the_guest": 1}}, "-2": {"is_settled": false, "nearest_atoms_Å": {"O": [2.03, 2.03, 2.03, 2.03, 2.63, 2.63, 2.64, 2.64]}, "guest_off_its_site_Å": 0.01, "largest_move_of_a_host_atom_Å": 0.26, "the_cell's_moment_μB": 0, "highest_filled_orbital": {"eV": -0.13, "percent_on_the_guest": 1}, "lowest_empty_orbital": {"eV": 5.86, "percent_on_the_guest": 0}}}}, "DD-RSH-CAM": {"moments_and_shares": "Hirshfeld's and Voronoi's, in our DFT code", "nearest_atoms_of_the_replaced_atom_Å": {"O": [2.06, 2.06, 2.06, 2.06, 2.41, 2.41, 2.41, 2.41]}, "by_charge": {"+4": {"is_settled": false, "nearest_atoms_Å": {"O": [1.92, 1.95, 2.01, 2.05, 2.18, 2.6, 2.72, 2.77]}, "guest_off_its_site_Å": 0.74, "largest_move_of_a_host_atom_Å": 1.18, "the_cell's_moment_μB": 0, "highest_filled_orbital": {"eV": 0.25, "percent_on_the_guest": 3}, "lowest_empty_orbital": {"eV": 4.2, "percent_on_the_guest": 2}}, "+1": {"is_settled": false, "nearest_atoms_Å": {"O": [1.97, 1.97, 2.07, 2.09, 2.41, 2.55, 2.83, 2.92]}, "guest_off_its_site_Å": 0.25, "largest_move_of_a_host_atom_Å": 1.26, "the_cell's_moment_μB": 1, "moment_on_the_guest_μB": 0.01, "highest_filled_orbital": {"eV": -0.01, "percent_on_the_guest": 0}, "lowest_empty_orbital": {"eV": 4.1, "percent_on_the_guest": 2}}, "0": {"is_settled": false, "nearest_atoms_Å": {"O": [2.01, 2.02, 2.03, 2.1, 2.46, 2.67, 2.72, 2.76]}, "guest_off_its_site_Å": 0.17, "largest_move_of_a_host_atom_Å": 1.27, "the_cell's_moment_μB": 0, "highest_filled_orbital": {"eV": -0.05, "percent_on_the_guest": 1}, "lowest_empty_orbital": {"eV": 6.78, "percent_on_the_guest": 1}}, "-2": {"is_settled": false, "nearest_atoms_Å": {"O": [2.04, 2.04, 2.05, 2.05, 2.63, 2.63, 2.63, 2.64]}, "guest_off_its_site_Å": 0.0, "largest_move_of_a_host_atom_Å": 0.25, "the_cell's_moment_μB": 0, "highest_filled_orbital": {"eV": -0.11, "percent_on_the_guest": 0}, "lowest_empty_orbital": {"eV": 6.81, "percent_on_the_guest": 0}}}}}, "structure": {"host": {"relaxed_in": "r²SCAN", "relaxed_by": "our DFT code", "origin_choice": 2, "cell": {"a": 3.601, "c": 5.227}, "sites": [["Zr", "2a", 0.75, 0.25, 0.75], ["O", "4d", 0.25, 0.25, 0.0532]], "starting_structure": "a calculated one from the Materials Project"}, "defect_in_r²SCAN": {"supercell_vectors_Å": [[3.601, 7.202, -5.227], [3.601, 7.202, 5.227], [7.202, -3.601, -5.227]], "the_16_nearest_atoms_from_the_guest_by_charge_Å": {"+3, not settled": [["O", 0.01, -1.47, -1.23], ["O", -1.77, 0.4, -0.63], ["O", 1.76, 0.49, -0.6], ["O", 0.02, 1.2, 1.57], ["O", 0.03, -1.41, 1.54], ["O", -1.17, 0.71, 2.25], ["O", 1.25, 0.75, 2.21], ["O", 0.02, 2.48, -1.0], ["Zr", 1.89, -1.38, -2.15], ["Zr", -1.91, -1.24, -2.23], ["Zr", 0.09, -3.19, 0.54], ["Zr", 1.76, 2.19, -2.11], ["O", -1.75, -3.06, -0.56], ["Zr", -1.71, 2.41, -2.07], ["Zr", 3.59, 0.61, 0.42], ["O", 1.89, -3.09, -0.6]], "+1, not settled": [["O", -0.3, 1.76, 0.8], ["O", -0.26, -1.74, 0.88], ["O", 1.54, 0.07, -1.29], ["O", -1.78, 0.06, -1.02], ["O", 1.83, -0.06, 1.35], ["O", -2.25, 0.07, 1.48], ["O", -0.19, -2.06, -1.82], ["O", -0.15, 2.21, -1.83], ["O", -1.72, 0.05, -2.46], ["Zr", 1.68, 1.71, 2.39], ["Zr", 3.4, 0.03, -0.22], ["Zr", 1.68, -1.83, 2.45], ["Zr", -0.23, -3.49, -0.19], ["Zr", 1.57, -1.62, -2.74], ["Zr", -1.97, -1.76, 2.42], ["Zr", -1.98, 1.89, 2.4]], "0": [["O", -0.15, 1.74, 0.96], ["O", 1.61, 0.05, -1.17], ["O", -0.18, -1.74, 1.0], ["O", -1.81, 0.02, -0.98], ["O", 1.94, -0.08, 1.5], ["O", -0.13, -2.02, -1.7], ["O", -2.2, 0.06, 1.59], ["O", -0.1, 2.14, -1.7], ["O", -1.8, 0.04, -2.48], ["Zr", 1.67, 1.7, 2.46], ["Zr", 3.44, 0.0, -0.1], ["Zr", -0.18, -3.48, -0.07], ["Zr", 1.63, -1.63, -2.65], ["Zr", 1.7, -1.83, 2.54], ["Zr", -0.09, 3.56, -0.07], ["Zr", -1.92, -1.76, 2.53]], "-2": [["O", -1.73, -0.01, -1.05], ["O", 1.73, 0.0, -1.05], ["O", 0.01, 1.73, 1.05], ["O", 0.01, -1.73, 1.05], ["O", -2.04, 0.01, 1.66], ["O", -0.01, 2.04, -1.66], ["O", 2.05, -0.01, 1.66], ["O", 0.01, -2.05, -1.66], ["Zr", -3.51, 0.02, -0.01], ["Zr", 0.02, 3.51, 0.01], ["Zr", 3.51, -0.02, -0.02], ["Zr", -0.01, -3.51, 0.01], ["Zr", 1.78, 1.79, 2.6], ["Zr", -1.78, -1.79, 2.6], ["Zr", 1.79, 1.81, -2.58], ["Zr", -1.79, -1.81, -2.58]]}}}, "notes": {"on all the methods": ["Charges from +4 to −4 were calculated, in a supercell of 60 atoms whose images lie 9.6 Å apart. There, at one mean-value k-point, away from Γ, VASP relaxed 126 defect structures with PBEsol, and then, with r²SCAN, the best at each charge that the defect held. A relaxation stops, often at its first step in the second functional, once it is predicted to gain under 4 meV more in the first or 8 meV in the second (16 after its first step), and that gain is counted. One that runs out of steps may have up to 50 meV left. The size correction (after Kumagai and Oba) uses a static permittivity of 18 to 76 by axis. Of the structures in PBEsol, 56 began from random distortions, at charges of +3, +2, +1, 0, −1 and −2, and 23 of these came to no usable end. Where PBEsol left other forms near the best there, the lowest few were relaxed in r²SCAN too. Next, six in PBEsol began from the best structure of a nearby charge. Last, at +1 and 0, 18 in PBEsol began with two of the host's O atoms joined, which led to a lower state at a charge of +1 and 0. That stage, with its finds carried to nearby charges, lowered the first supercell's own state by 0.15 eV at +1 and 0.17 eV at 0.", "Only the nearest neighbours are listed, so longer bonds may be left out.", "Every value leaves out spin–orbit coupling, which in r²SCAN hardly changes the host's gap.", "The host was relaxed with its symmetry kept. On a coarser k-mesh that both codes took, VASP's gap with the supercell's PAW files differs from our DFT code's in HSE06 by +0.002 eV (+0.0%), and in DD-RSH-CAM by +0.007 eV (+0.1%).", "DD-RSH-CAM's share of exact exchange comes from the electronic permittivity in r²SCAN, and wasn't made self-consistent. Fitted to the screening in the random-phase approximation on r²SCAN's bands, its inverse range is 1.49 Å⁻¹.", "The search can still miss a lower structure. In 91 settled defects of a random sample, twelve further random starting structures at each charge that they held lowered the least energy at some Fermi level by over 0.1 eV in 11, in r²SCAN's first supercell. The median of those falls was 0.4 eV (17% of the gap), and the largest 1.9 eV. Counting unstable charges too, 27 of 424 states fell by over 0.1 eV. This record's values include no such further random structures.", "At a charge of +1 and 0, the search's last stage replaced its earlier state, for a gain of under 0.5 eV. That earlier state could still be the lower in a larger supercell or a hybrid.", "To scale any error here, 0.1 eV is 1.8% of this crystal's gap in HSE06. The tests and other runs of ours that the methods' notes cite mostly used earlier builds of the programs."], "on r²SCAN": ["Aligned by the mean electrostatic potential, HSE06's valence-band top lies 0.72 eV below r²SCAN's, and its conduction-band bottom 0.40 eV above r²SCAN's, whose gap is 4.59 eV with the supercell's settings. Unless it is said below, a deep level stays put while those edges move, so its depth changes by that edge's shift.", "With r²SCAN, VASP also relaxed the states that are stable or nearly so in a larger supercell, of 144 atoms whose images lie 12.7 Å apart, and corrected them likewise. That changed their energies by +0.21 eV at +3, +0.17 eV at +2, −0.09 eV at +1, −0.11 eV at 0, −0.06 eV at −1 and +0.07 eV at −2. The results include those changes, while the structures and the relaxation that follows a capture are the first cell's. Any other charge takes the change of the nearest one that was repeated. Counting from the valence-band top, the first cell alone gave (+3/0) at 1.02 eV; (0/−2) at 1.47 eV. Not all of that is settled. A still larger cell might move (+3/+1) by up to as much again, either way.", "The level (0/−2) takes more than one electron at once (negative U), and there the charge −1 lies 0.49 eV higher.", "At a charge of −2, it has 4 O at 2.02 Å, where Zr had 8 O at 2.07 to 2.40 Å (of which 4 O are now 2.63 Å away). At a charge of 0, it has 5 O at 1.99 to 2.45 Å, where Zr had 8 O at 2.07 to 2.40 Å (of which 3 O are now 2.64 to 2.74 Å away), and one O atom has moved 1.3 Å towards the defect's site, and two O have formed a bond of 1.50 Å. At a charge of +1, with one unpaired electron and 59% of the atoms' spin on three O, it has 5 O at 1.95 to 2.27 Å, where Zr had 8 O at 2.07 to 2.40 Å (of which 3 O are now 2.70 to 2.88 Å away), and lies 0.3 Å off the site, and one O atom has moved 1.4 Å towards the defect's site, and two O have formed a bond of 1.44 Å. At a charge of +3, with one unpaired electron and 62% of the atoms' spin on three O and one Zn, it has 5 O at 1.91 to 2.09 Å, where Zr had 8 O at 2.07 to 2.40 Å (of which 3 O are now 2.63 to 2.67 Å away), and lies 0.7 Å off the site, and one O atom has moved 1.1 Å towards the defect's site, and two O have formed a bond of 1.45 Å.", "At a charge of 0 the defect can capture an electron from the conduction-band bottom, which frees 3.65 eV. The atoms then move, by 7.2 amu^½ Å in mass-weighted distance. Any error in HSE06's gap passes into these energies. This capture is at the level (0/−1), 2.05 eV above the valence-band top and 3.65 eV below the conduction-band bottom. That isn't among the levels above, since the state at a charge of −1 misses being stable by 0.49 eV where it comes nearest. In that state, with one unpaired electron and 51% of the atoms' spin on three O, it has 5 O at 1.98 to 2.58 Å, where Zr had 8 O at 2.07 to 2.40 Å (of which 3 O are now 2.64 to 2.72 Å away). With the atoms held, the captured electron's level lies near its band as the supercell's own run has that, which needn't be at the edge from which these energies count. So it may be mixed with that band's states, which would weaken the forces, and the relaxation energy, the phonons' energy, the Huang–Rhys factor, the barrier and any emission aren't settled. In our tests of an earlier version of this method in GaN, emission peaks were 0.15 to 0.9 eV too low, or 4 to 26% of its gap.", "At a charge of +1, but for the move of the valence-band top to HSE06's, holes are bound hardly more deeply than in the perfect crystal, if at all, and may lie on the host. So that charge isn't counted. At a charge of +3, some of the holes are in a bond between the host's own O atoms. In r²SCAN the lowest such bond that we found in the perfect crystal, calculated likewise, has its own level (+2/0) 1.22 eV above the valence-band top. The defect's state in r²SCAN lies 0.63 eV higher than it would with such holes in such bonds far away, so they are taken as the host's, and that method counts no charge from +3 up. Whether a charge more positive than 0 is stable isn't known, since that turns on an energy that this method can't give.", "These numbers aren't settled, and are only for information. With the Fermi level at the valence-band top, the formation energy came out at 0.94 eV at a charge of +4, 0.29 eV at +3, 1.28 eV at +2 and 2.10 eV at +1. Counted from the valence-band top, the runs put the level (+3/+1) at 0.90 eV and the level (+1/0) at 0.93 eV.", "O₂ is taken as no richer than at 1000 K and 1 bar, and all else is at 0 K. With the Fermi level less than 2.63 eV below the conduction-band bottom its energy is below zero, so it would form until it had pushed the Fermi level back.", "HSE06 often makes so wide a gap too narrow, by a few tenths of an eV or, in the widest, by over 2 eV, so levels may lie further from one edge or both than is given, and one just inside the true gap may be missed. The edges' error also passes into the formation energies of charged states, and of those with a shallow or localised carrier.", "The chemical potentials rest on energies at 0 K in r²SCAN, by our DFT code, of the elements, the host and any competing phases, each relaxed within its symmetry and searched for lower magnetic states in small cells. Those phases were picked from lists of known and predicted crystals by earlier calculations and learned potentials' estimates, so one may have been missed. Unmeasured cells that seem to be only the host with a little of the guest weren't counted.", "Between the charges +3 and +1 this Zn's Bader charge changes by only 0.06 e, so the carriers that make that difference probably lie mostly on the host's atoms.", "Between the charges +1 and 0 this Zn's Bader charge changes by only 0.04 e, so the carriers that make that difference probably lie mostly on the host's atoms.", "Between the charges 0 and −2 this Zn's Bader charge changes by only 0.02 e, so the carriers that make that difference probably lie mostly on the host's atoms.", "This Zn has no valence electron left to give once the defect's charge is −2, so at 0 the further holes are on the host's atoms."], "on HSE06": ["Our DFT code then relaxed the perfect cell and nine of the defect's structures in HSE06, on the same lattice. The perfect cell's atoms moved by up to 0.02 Å, which gained 0.02 eV, and the defect's structures were given the same moves beforehand. The valence-band top and the gap of 5.71 eV are HSE06's by our DFT code for the crystal's own cell, whose atoms were relaxed likewise, but on a k-mesh and with its symmetry kept. That hardly changed the gap.", "The study in r²SCAN has these doubts. At a charge of +1, but for the move of the valence-band top to HSE06's, holes are bound hardly more deeply than in the perfect crystal, if at all, and may lie on the host. So that charge isn't counted. At a charge of +3, some of the holes are in a bond between the host's own O atoms. In r²SCAN the lowest such bond that we found in the perfect crystal, calculated likewise, has its own level (+2/0) 1.22 eV above the valence-band top. The defect's state in r²SCAN lies 0.63 eV higher than it would with such holes in such bonds far away, so they are taken as the host's, and that method counts no charge from +3 up. Whether a charge more positive than 0 is stable isn't known, since that turns on an energy that this method can't give. The hybrid started only from its structures and what those became in the other hybrid, so a level beside a charge of +1 isn't settled here either.", "A charge of +4 isn't counted, since its last carriers may belong to the host, and stay near the defect only in so small a cell. But it may be a real state of the defect.", "At each structure's end our DFT code searched for a lower electronic state, with the net spin free. The atoms were held in that search, so it can miss a state that is lower only once they have moved. For the states that count it found none more than 0.03 eV lower.", "At a charge of +4 the defect was also relaxed from the structure and spin that it has in DD-RSH-CAM, which gave the state that counts, whose gain on relaxing is from there.", "With r²SCAN, VASP also relaxed the states that are stable or nearly so in a larger supercell, of 144 atoms whose images lie 12.7 Å apart, and corrected them likewise. That changed their energies by +0.21 eV at +3, +0.17 eV at +2, −0.09 eV at +1, −0.11 eV at 0, −0.06 eV at −1 and +0.07 eV at −2. HSE06 wasn't run in that cell, and its energies at those charges are given the same changes. A still larger cell might move a level by up to as much again, either way. Any other charge takes the change of the nearest one that was repeated.", "As the Fermi level rises through the gap, the defect's charge seems to go from +4 to +1, then 0, then −2. (+4/+1) isn't settled, and came out 0.95 eV above the valence-band top and 4.76 eV below the conduction-band bottom. It takes more than one electron at once (negative U), and there the charge +3 lies 0.34 eV higher and +2 lies 0.48 eV higher. (+1/0) isn't settled, and came out 0.96 eV above the valence-band top and 4.75 eV below the conduction-band bottom. (0/−2) lies 1.68 eV above the valence-band top and 4.03 eV below the conduction-band bottom. It takes more than one electron at once (negative U), and there the charge −1 lies 0.74 eV higher.", "Counting from the valence-band top, the study from r²SCAN's energies, in the same gap, has (+3/+1) at 0.90 eV; (+1/0) at 0.93 eV; (0/−2) at 1.56 eV. Not all of that study's levels are settled.", "At a charge of −2, it has 4 O at 2.03 Å, where Zr had 8 O at 2.07 to 2.41 Å (of which 4 O are now 2.64 Å away). At a charge of 0, it has 5 O at 2.00 to 2.46 Å, where Zr had 8 O at 2.07 to 2.41 Å (of which 3 O are now 2.67 to 2.76 Å away), and one O atom has moved 1.3 Å towards the defect's site, and two O have formed a bond of 1.45 Å. At a charge of +1, with one unpaired electron and 78% of the atoms' spin on one O, it has 6 O at 1.97 to 2.57 Å, where Zr had 8 O at 2.07 to 2.41 Å (of which 2 O are now 2.80 to 2.90 Å away), and one O atom has moved 1.3 Å towards the defect's site, and two O have formed a bond of 1.43 Å. At a charge of +4, it has 5 O at 1.92 to 2.15 Å, where Zr had 8 O at 2.07 to 2.41 Å (of which 3 O are now 2.63 to 2.77 Å away), and lies 0.7 Å off the site, and one O atom has moved 1.2 Å towards the defect's site, and two O have formed a bond of 1.40 Å.", "The defect's own relaxation in HSE06 gained 0.07 eV at +4, 0.18 eV at +3, 0.25 eV at +2, 0.45 eV at +1, 0.06 eV at 0, 0.05 eV at −1 and 0.01 eV at −2.", "The following capture's numbers are only for information, and aren't settled, since one of its two states isn't counted as stable. At a charge of +4 the defect can capture an electron from the conduction-band bottom, which frees 4.41 eV. The atoms then move, by 5.7 amu^½ Å in mass-weighted distance, and give 1.05 eV to phonons, so the emission peaks at 3.37 eV. Of that relaxation, 0.20 eV is the correction for the cell's size, mostly for the ions' polarisation beyond it. The motion and its forces are only those within the cell. By the forces that set off that motion, the phonons' mean energy is 47 meV, and so the Huang–Rhys factor is 22. That makes the band 0.52 eV wide at half its height in the cold, and 0.62 eV at 300 K. The two states' parabolas cross 2.7 eV up, which is the classical barrier to capture without light. Any error in HSE06's gap passes into these energies. This capture is at the level (+4/+3), 1.29 eV above the valence-band top and 4.41 eV below the conduction-band bottom. That isn't among the levels above, since the state at a charge of +3 misses being stable by 0.34 eV where it comes nearest. In that state, with one unpaired electron and 53% of the atoms' spin on two O, it has 5 O at 1.90 to 2.08 Å, where Zr had 8 O at 2.07 to 2.41 Å (of which 3 O are now 2.62 to 2.72 Å away), and lies 0.7 Å off the site, and one O atom has moved 1.1 Å towards the defect's site, and two O have formed a bond of 1.40 Å.", "HSE06 often makes so wide a gap too narrow, by a few tenths of an eV or, in the widest, by over 2 eV, so levels may lie further from one edge or both than is given, and one just inside the true gap may be missed.", "The search can miss holes that are trapped on separate anions, and the hybrid was given a further start for them only where its notes say so, on one choice of atoms. So a state with several holes may lie lower than any here, by some tenths of an eV or more, which would move or add levels on the valence band's side.", "This Zn has no valence electron left to give once the defect's charge is −2, so at 0 and +4 the further holes are on the host's atoms."], "on DD-RSH-CAM": ["Our DFT code then relaxed the perfect cell and ten of the defect's structures in DD-RSH-CAM, on the same lattice. The perfect cell's atoms moved by up to 0.03 Å, which gained 0.08 eV, and the defect's structures were given the same moves beforehand. The valence-band top and the gap of 6.64 eV are DD-RSH-CAM's by our DFT code for the crystal's own cell, whose atoms were relaxed likewise, but on a k-mesh and with its symmetry kept. That widened the gap by 0.03 eV. DD-RSH-CAM's share of exact exchange falls from 100% at short range to 20% at long range, which is the inverse of the crystal's electronic permittivity, and is half way between at 0.3 Å. Where a band edge is made of d levels whose shell isn't full, DD-RSH-CAM's gap can be far too wide: by 1 to 3 eV in the monoxides from MnO to NiO (Liu et al., 2020, J. Phys.: Condens. Matter 32, 015502). In our tests it is 0.7 eV too wide in TiO₂, whose shell is empty, and in LiCoO₂, whose cobalt has no moment, it is 6.5 eV where HSE06 gives 4.2.", "The study in r²SCAN has these doubts. At a charge of +1, but for the move of the valence-band top to HSE06's, holes are bound hardly more deeply than in the perfect crystal, if at all, and may lie on the host. So that charge isn't counted. At a charge of +3, some of the holes are in a bond between the host's own O atoms. In r²SCAN the lowest such bond that we found in the perfect crystal, calculated likewise, has its own level (+2/0) 1.22 eV above the valence-band top. The defect's state in r²SCAN lies 0.63 eV higher than it would with such holes in such bonds far away, so they are taken as the host's, and that method counts no charge from +3 up. Whether a charge more positive than 0 is stable isn't known, since that turns on an energy that this method can't give. The hybrid started only from its structures and what those became in the other hybrid, so a level beside a charge of +1 isn't settled here either.", "A charge of +4 isn't counted, since its last carriers may belong to the host, and stay near the defect only in so small a cell. But it may be a real state of the defect.", "At each structure's end our DFT code searched for a lower electronic state, with the net spin free. The atoms were held in that search, so it can miss a state that is lower only once they have moved. At a charge of +4 the state that counts is that search's, with opposed moments and no net spin, and lies 2.13 eV below the state with no net spin from which the search began, which is part of its gain on relaxing.", "At a charge of +4 the defect was also relaxed from the structure and spin that it has in HSE06, which gave no clearly lower state that it holds tightly. At a charge of +2 the defect was also relaxed from the structure and spin that it has in HSE06, which gave the state that counts, whose gain on relaxing is from there.", "With r²SCAN, VASP also relaxed the states that are stable or nearly so in a larger supercell, of 144 atoms whose images lie 12.7 Å apart, and corrected them likewise. That changed their energies by +0.21 eV at +3, +0.17 eV at +2, −0.09 eV at +1, −0.11 eV at 0, −0.06 eV at −1 and +0.07 eV at −2. DD-RSH-CAM wasn't run in that cell, and its energies at those charges are given the same changes. A still larger cell might move a level by up to as much again, either way. Any other charge takes the change of the nearest one that was repeated.", "As the Fermi level rises through the gap, the defect's charge seems to go from +4 to +1, then 0, then −2. (+4/+1) isn't settled, and came out 1.56 eV above the valence-band top and 5.08 eV below the conduction-band bottom. It takes more than one electron at once (negative U), and there the charge +3 lies 0.72 eV higher and +2 lies 0.55 eV higher. (+1/0) isn't settled, and came out 1.76 eV above the valence-band top and 4.87 eV below the conduction-band bottom. (0/−2) lies 2.34 eV above the valence-band top and 4.30 eV below the conduction-band bottom. It takes more than one electron at once (negative U), and there the charge −1 lies 0.58 eV higher.", "Counting from the valence-band top, the study from r²SCAN's energies, in HSE06's gap of 5.7 eV, has (+3/+1) at 0.90 eV; (+1/0) at 0.93 eV; (0/−2) at 1.56 eV. That puts (+3/+1) 4.81 eV, (+1/0) 4.78 eV and (0/−2) 4.15 eV below HSE06's conduction-band bottom. Not all of that study's levels are settled.", "At a charge of −2, it has 4 O at 2.04 Å, where Zr had 8 O at 2.06 to 2.42 Å (of which 4 O are now 2.63 Å away). At a charge of 0, it has 5 O at 2.01 to 2.46 Å, where Zr had 8 O at 2.06 to 2.42 Å (of which 3 O are now 2.67 to 2.76 Å away), and one O atom has moved 1.3 Å towards the defect's site, and two O have formed a bond of 1.43 Å. At a charge of +1, with one unpaired electron and 84% of the atoms' spin on one O, it has 6 O at 1.97 to 2.55 Å, where Zr had 8 O at 2.06 to 2.42 Å (of which 2 O are now 2.83 to 2.92 Å away), and lies 0.3 Å off the site, and one O atom has moved 1.3 Å towards the defect's site, and two O have formed a bond of 1.43 Å. At a charge of +4, it has 6 O at 1.92 to 2.60 Å, where Zr had 8 O at 2.06 to 2.42 Å (of which 2 O are now 2.72 to 2.77 Å away), and lies 0.7 Å off the site, and one O atom has moved 1.2 Å towards the defect's site, and two O have formed a bond of 1.39 Å.", "The defect's own relaxation in DD-RSH-CAM gained 2.52 eV at +4, 0.54 eV at +3, 0.24 eV at +2, 0.72 eV at +1, 0.12 eV at 0, 0.71 eV at −1 and 0.04 eV at −2.", "The following capture's numbers are only for information, and aren't settled, since its level isn't. At a charge of +1 the defect can capture an electron from the conduction-band bottom, which frees 4.87 eV. The atoms then move, by 4.6 amu^½ Å in mass-weighted distance, and give 1.74 eV to phonons, so the emission peaks at 3.13 eV. Of that relaxation, 0.40 eV is the correction for the cell's size, mostly for the ions' polarisation beyond it. The motion and its forces are only those within the cell. By the forces that set off that motion, the phonons' mean energy is 44 meV, and so the Huang–Rhys factor is 40. That makes the band 0.65 eV wide at half its height in the cold, and 0.78 eV at 300 K. The two states' parabolas cross 1.4 eV up, which is the classical barrier to capture without light. Any error in DD-RSH-CAM's gap passes into these energies.", "The search can miss holes that are trapped on separate anions, and the hybrid was given a further start for them only where its notes say so, on one choice of atoms. So a state with several holes may lie lower than any here, by some tenths of an eV or more, which would move or add levels on the valence band's side.", "This Zn has no valence electron left to give once the defect's charge is −2, so at 0 and +4 the further holes are on the host's atoms."]}, "run_times": ["HSE06 single point, with a search for lower states, in our DFT code (60 atoms): 11 s on one H200.", "HSE06 relaxation, with a search for lower states, in our DFT code (60 atoms): 10 s on one H200.", "HSE06 band edges of the host in our DFT code (6 atoms): 7 s on 16 vCPUs (AMD EPYC).", "HSE06 relaxation of the host's own cell in our DFT code (6 atoms): 18 s on 8 vCPUs (AMD EPYC).", "HSE06 band edges of the host in our DFT code (6 atoms): 16 s on 8 vCPUs (AMD EPYC).", "HSE06 relaxation, with a search for lower states, in our DFT code, 10 runs (60 atoms): 222 to 2,876 s each on 8 vCPUs (AMD EPYC, Intel Xeon).", "DD-RSH-CAM single point, with a search for lower states, in our DFT code (60 atoms): 29 s on one H200.", "DD-RSH-CAM relaxation, with a search for lower states, in our DFT code (60 atoms): 12 s on one H200.", "DD-RSH-CAM band edges of the host in our DFT code (6 atoms): 8 s on 16 vCPUs (AMD EPYC).", "DD-RSH-CAM relaxation of the host's own cell in our DFT code (6 atoms): 31 s on 8 vCPUs (Intel Xeon).", "DD-RSH-CAM band edges of the host in our DFT code (6 atoms): 13 s on 8 vCPUs (AMD EPYC).", "DD-RSH-CAM relaxation, with a search for lower states, in our DFT code, 11 runs (60 atoms): 547 to 4,626 s each on 8 vCPUs (AMD EPYC, Intel Xeon).", "HSE06 single point, with a search for lower states, in our DFT code (60 atoms): 355 s on 8 vCPUs (Intel Xeon).", "DD-RSH-CAM single point, with a search for lower states, in our DFT code (60 atoms): 123 s on 8 vCPUs (AMD EPYC).", "HSE06 single point of a reference in our DFT code, 2 runs (2 atoms): 28 to 41 s each on 8 vCPUs (AMD EPYC).", "r²SCAN single point, with a search for lower states, in our DFT code, 5 runs (60 atoms): 27 to 99 s each on 8 vCPUs (AMD EPYC, Intel Xeon).", "r²SCAN single point of a reference in our DFT code, 2 runs (2 atoms): 6 to 8 s each on 8 vCPUs (AMD EPYC).", "G₀W₀ of the host in our DFT code (6 atoms): 6 s on 16 vCPUs (AMD EPYC).", "G₀W₀ of a doped supercell in our DFT code, 2 runs (60 atoms): 47 to 58 s each on 16 vCPUs (Intel Xeon)."]}